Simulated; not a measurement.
{"formula": "Ag2W2O7", "space_group": "P-1", "property": "point defect", "of": {"defect": "Nb on W's site", "site": ["W", "2i", 0.2254, 0.7906, 0.046]}, "method": {"name": "r²SCAN supercell at one k-point, searched from several starting structures in PBEsol, relaxed in VASP, given its energies by single points in our DFT code, corrected for its size, and set against HSE06's band edges", "program": "VASP 6.6.1 for the supercells' structures, with our DFT code for their energies, our DFT code for the band edges and the permittivity, and pydefect 0.10.1 for the correction", "known_error": "Twenty-four acceptors' levels were 0.26 eV from measured ones on average, and mostly too deep, and localised holes were up to 0.8 eV too deep; formation energies were 0.5 eV off for Schottky and Frenkel pairs, nearly all in halides, and a like calculation of neutral oxygen vacancies was 0.8 eV off. All those tests but the oxygen vacancies' had VASP's energies for the supercells, and not our DFT code's. The cells weren't relaxed again in our DFT code, which would usually change the energies only slightly."}, "notes": ["Charges from +1 to −1 were calculated, in a supercell of 88 atoms whose images lie 10.1 Å apart. There, at one mean-value k-point, away from Γ, VASP relaxed eleven defect structures with PBEsol, and then, with r²SCAN, the best at each charge that the defect held. A relaxation stops, often at its first step in the second functional, once it is predicted to gain under 4 meV more in the first or 8 meV in the second, and that gain is counted. One that runs out of steps may have up to 50 meV left. The size correction (after Kumagai and Oba) uses a static permittivity of 10 to 21 by axis. Of two sites it is on the one that is lowest at a charge of −1, by 0.02 eV in PBEsol. Its other charges were started only there, and on another site its levels may differ.", "Where Nb has a partly filled d or f shell, its levels are less sure, since r²SCAN misplaces such a shell.", "Only the nearest neighbours are listed, so longer bonds may be left out. In such a compound of W, HSE06's gap may be too wide as well as too narrow, and the levels' depths err with it. The edges' error also passes into the formation energies of charged states, and of those with a shallow or localised carrier.", "The remaining notes are on the crystal's structure and ground state.", "r²SCAN puts Cu's and Ag's filled d levels too high, so such a compound's gap is typically 0.8 to 1.5 eV too narrow, and can close."], "caution": "Some of these results are doubtful; see the notes after them.", "values": {"host_band_gap_eV": 2.86, "stable_charges": [0, -1], "further_charges_may_be_stable": true, "transition_levels": [{"charges": "0/-1", "above_valence_band_eV": 0.58, "below_conduction_band_eV": 2.28, "kind": "hole localised at the defect"}], "formation_energy_with_fermi_level_at_valence_band_top_eV": {"+1": 1.92, "0": 1.2, "-1": 1.78}, "formation_energy_with_fermi_level_in_mid_gap_eV": 0.35, "growth_for_these_energies": {"chemical_potentials_from_elements_at_0_K_eV": {"Nb": -8.38, "W": -7.16}, "in_equilibrium_with": ["elemental Ag", "solid WO₃ from the Materials Project", "solid Nb₁₂WO₃₃ from the Materials Project"]}, "unpaired_electrons": {"0": 1, "-1": 0}}, "structure": {"cell": {"a": 6.014, "b": 7.084, "c": 7.605, "alpha": 72.55, "beta": 85.53, "gamma": 76.52}, "sites": [["Ag", "2i", 0.2212, 0.2132, 0.2452], ["Ag", "2i", 0.2237, 0.835, 0.539], ["W", "2i", 0.2321, 0.2465, 0.7239], ["W", "2i", 0.2254, 0.7906, 0.046], ["O", "2i", 0.0733, 0.7865, 0.2954], ["O", "2i", 0.1075, 0.1426, 1.0018], ["O", "2i", 0.1654, 0.5052, 0.6983], ["O", "2i", 0.2771, 0.5361, 0.0686], ["O", "2i", 0.2987, 0.9016, 0.8046], ["O", "2i", 0.3424, 0.2271, 0.5051], ["O", "2i", 0.482, 0.816, 0.1536]], "relaxed_in": "r²SCAN", "starting_structure": "a measured one from the Crystallography Open Database"}, "ground_state": {"method": "r²SCAN", "program": "our DFT code", "energy_above_hull_meV_per_atom": 0, "magnetic_order": "none"}, "notes_on_the_results": {"notes": ["Aligned by the mean electrostatic potential, HSE06's valence-band top lies 0.75 eV below r²SCAN's, and its conduction-band bottom 0.37 eV above r²SCAN's, whose gap is 1.74 eV with the supercell's settings. These values leave out spin–orbit coupling, which narrows the ground state's gap by 0.03 eV. Unless it is said below, a deep level stays put while those edges move, so its depth changes by that edge's shift.", "The formation energies and levels are from single points in our DFT code with r²SCAN, at the same k-point, on the structures that VASP relaxed: the perfect cell's and the defect's at charges of +1 and −1, and also as the trapped hole distorts it. The elements' energies are our DFT code's too, as the chemical potentials are. The structures, the spins, the orbitals that decide which states count and the relaxation that follows a capture are VASP's. So are r²SCAN's own gap and band edges above, and the energy by which the perfect crystal traps a carrier, which therefore compares only roughly with the energies here.", "At the level (0/−1) the hole is localised on a single Ag (one with 3 O neighbours). Its energy is taken from the orbital that it empties, in the distorted cell with that orbital filled, since r²SCAN would spread it out, and moves with the valence-band top from r²SCAN to HSE06. In our tests holes that spread this far over their neighbours came out 0.2 to 0.3 eV too deep in a cell of the usual size. It isn't known whether the defect can turn positive, since no starting structure put a second hole into the first one's distortion.", "At a charge of −1, it has 5 O at 1.77 to 2.15 Å, where W had 5 O at 1.71 to 2.04 Å. At a charge of 0 the defect has the localised hole. 44% of its orbital is on one Ag, with 17% in all on two more Ag and 6% on one O nearby. The first Ag's 3 bonds to O, of 2.18 to 2.39 Å, shorten by 0.08 Å.", "At a charge of +1 it or the atoms near it can rearrange, but the best such structure that was found misses being stable by 0.73 eV where it comes nearest: it has 6 O at 1.87 to 2.10 Å, where W had 5 O at 1.71 to 2.04 Å, and lies 0.4 Å off the site, and one O atom has moved 1.0 Å off its site, and two O have formed a bond of 1.49 Å.", "By these energies the crystal can't form from O₂ at 1000 K and 1 bar (−1.10 eV for O), so the growth that needs the least of that gas is taken, whether or not it is the best.", "The following capture's numbers are only for information, and aren't settled, since the carrier is loosely trapped, and in GaN such a one's emission came out 0.8 eV too low. At a charge of 0 the defect can capture an electron from the conduction-band bottom, which frees 2.28 eV. The atoms then move, by 2.9 amu^½ Å in mass-weighted distance, and give 0.37 eV to phonons, so the emission peaks at 1.90 eV. Of that relaxation, 0.18 eV is the correction for the cell's size, mostly for the ions' polarisation beyond it. The motion and its forces are only those within the cell. By the forces that set off that motion, the phonons' mean energy is 64 meV, and so the Huang–Rhys factor is 5.8. That makes the band 0.36 eV wide at half its height in the cold, and 0.40 eV at 300 K. The two states' parabolas cross 2.4 eV up, which is the classical barrier to capture without light. Any error in HSE06's gap passes into these energies.", "By this method a hole also traps itself in the perfect crystal, by perhaps 0.21 eV, so no more than the rest of its depth binds it to the defect.", "With the Fermi level less than 1.08 eV below the conduction-band bottom its energy is below zero, so it would form until it had pushed the Fermi level back.", "The remaining notes are on the crystal's structure and ground state.", "The crystal's relaxation moved far from the starting structure."]}, "run_times": {"this_property": ["Our DFT code, r²SCAN single point, 5 runs: from 13 s (22 atoms, 36 k-points) to 84 s (88 atoms, 1 k-point, charged cell) on 4 vCPUs (Intel Xeon), summing to 4.0 min.", "Our DFT code, HSE06 single point with band energies (22 atoms, 36 k-points, bands at 1 k-point): 2.8 min on 16 vCPUs (AMD EPYC).", "Our DFT code, r²SCAN single point with band energies (22 atoms, 72 k-points, bands at 4 k-points): 19 s on 4 vCPUs (AMD EPYC 9R45).", "Our DFT code, r²SCAN DFPT Γ-point phonons, permittivity and Born charges with their ground state (22 atoms, 60 k-points, further k-points of its own for the field's response): 10 s on one H100 GPU.", "pydefect, finite-size charge corrections, 23 runs: 2 to 6 s each on 4 vCPUs (AMD EPYC), summing to 76 s.", "Our DFT code, r²SCAN single point with band energies (22 atoms, 72 k-points, bands at 14 k-points): 66 s on 4 vCPUs (Intel Xeon).", "Its runs, timed or not, include those on the perfect crystal, and any on an element, but not those behind its hull of competing phases."]}}